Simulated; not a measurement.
{"formula": "HfNCl", "space_group": "R-3m", "property": "lattice thermal conductivity", "of": {"temperature_K": 300}, "method": {"name": "the phonons' Boltzmann equation with three-phonon, four-phonon and isotope scattering, and wave-like tunnelling between branches, on forces from r²SCAN+rVV10", "program": "The DFT code, phono3py 4.13 and FourPhonon 1.3, with our own scripts for the force constants", "known_error": "In our test of r²SCAN+rVV10 near 300 K on 14 crystals of layers or chains, and none of molecules, it was typically a factor of 1.4 from the measured value, and mostly too high."}, "notes": ["The conductivity is a mean over directions, for the perfect lattice as it is at 0 K, whether or not that survives to this temperature.", "The force constants were fitted to the forces in 124 randomly displaced supercells, with Born charges found by perturbation theory with r²SCAN.", "The strongest bonds set the cubic forces' share, which says little of a loosely held atom.", "The carriers' medians are weighted by the heat that each mode carries, and that of the free path needn't be the product of the other two. These medians follow whichever modes still carry the heat, so more scattering can raise them.", "Branches are counted from the lowest at each wavevector.", "The phonons' mesh has 2,025 wavevectors, and a listed mode's share of the heat is that of all its equivalent wavevectors together. The modes nearest Γ also stand for the longer waves that the mesh misses, so their shares, and those of the lowest frequencies, depend on the mesh.", "Tunnelling between branches is in the conductivity, and is left out of the shares of the heat and of the medians.", "The grains' walls are taken to scatter every phonon.", "The crystal is taken as perfectly ordered, and any mixing of its elements on one kind of site, as in a solid solution, would usually lower the conductivity, and greatly if their masses differ widely.", "Wavevectors q are in the reciprocal axes of the conventional cell.", "The values leave out spin–orbit coupling.", "The remaining notes are on the crystal's structure and ground state.", "The gap in r²SCAN+rVV10 is typically 20 to 30% too narrow, by our tests."], "caution": "Some of these results are doubtful; see the notes after them.", "values": {"conductivity_W_per_m_K": 13, "conductivity_by_axis_W_per_m_K": null, "isotopically_pure_conductivity_W_per_m_K": 13, "conductivity_in_100_nm_grains_W_per_m_K": 8.1, "frequency_below_which_heat_is_carried_in_100_nm_grains_cm-1": {"50%": 102, "90%": 195}, "percent_of_heat_by_the_lowest_three_branches_in_100_nm_grains": 66, "lattice_thermal_diffusivity_mm2_per_s": 6.4, "isochoric_heat_capacity_MJ_per_m3_K": 1.97, "heat_carriers": {"median_free_path_nm": 34, "median_speed_km_per_s": 2.6, "median_lifetime_ps": 13, "percent_of_heat_capacity_that_carries_half_the_heat": 3.2}, "frequency_below_which_heat_is_carried_cm-1": {"50%": 71, "90%": 173}, "percent_of_heat_by_frequency_cm-1": {"0 to 25": 10, "25 to 50": 27, "50 to 75": 15, "75 to 100": 9, "100 to 125": 13, "125 to 150": 10, "150 to 175": 7, "175 to 200": 3, "200 to 225": 2, "over 225": 5}, "percent_of_heat_by_branch": {"1": 19, "2": 23, "3": 34, "4": 8, "5": 4, "6": 1, "7 to 18": 11}, "modes_that_carry_the_most_heat": [{"branch": 3, "at": "q = (1/15, 0, 0)", "equivalent_wavevectors": 6, "frequency_cm-1": 37, "speed_km_per_s": 5.0, "lifetime_ps": 66, "percent_of_heat": 3.5}, {"branch": 3, "at": "q = (0, 1/15, 1/3)", "equivalent_wavevectors": 6, "frequency_cm-1": 37, "speed_km_per_s": 5.0, "lifetime_ps": 74, "percent_of_heat": 3.1}, {"branch": 3, "at": "q = (1/15, 0, 1/3)", "equivalent_wavevectors": 6, "frequency_cm-1": 37, "speed_km_per_s": 4.9, "lifetime_ps": 55, "percent_of_heat": 2.3}, {"branch": 3, "at": "q = (0, 0, 1/3)", "equivalent_wavevectors": 2, "frequency_cm-1": 10, "speed_km_per_s": 2.4, "lifetime_ps": 1100, "percent_of_heat": 2.1}, {"branch": 3, "at": "q = (0, 1/15, 2/3)", "equivalent_wavevectors": 6, "frequency_cm-1": 38, "speed_km_per_s": 4.8, "lifetime_ps": 66, "percent_of_heat": 1.9}, {"branch": 3, "at": "q = (1/15, 0, 2/3)", "equivalent_wavevectors": 6, "frequency_cm-1": 37, "speed_km_per_s": 4.8, "lifetime_ps": 46, "percent_of_heat": 1.3}, {"branch": 3, "at": "q = (0, 1/15, 1)", "equivalent_wavevectors": 6, "frequency_cm-1": 39, "speed_km_per_s": 4.6, "lifetime_ps": 53, "percent_of_heat": 1.3}, {"branch": 3, "at": "q = (0, 1/15, 4/3)", "equivalent_wavevectors": 6, "frequency_cm-1": 39, "speed_km_per_s": 4.6, "lifetime_ps": 47, "percent_of_heat": 1.1}], "heat_capacity_weighted_anharmonic_linewidth_percent_of_frequency": 0.84, "cubic_forces_at_classical_thermal_displacements_percent_of_harmonic": 12, "four_phonon_percent_of_heat_carrying_phonons_scattering": 5, "tunnelling_percent_of_conductivity": 1}, "structure": {"cell": {"a": 3.565, "c": 27.67}, "sites": [["Hf", "6c", 0, 0, 0.1196], ["N", "6c", 0, 0, 0.1976], ["Cl", "6c", 0, 0, 0.3878]], "relaxed_in": "r²SCAN+rVV10", "starting_structure": "a calculated one from the Materials Project"}, "ground_state": {"method": "r²SCAN+rVV10", "program": "dft", "energy_above_hull_meV_per_atom": 0, "magnetic_order": "none"}, "notes_on_the_results": {"notes": ["The values by direction aren't settled, since the mesh of phonons is too coarse for them.", "The conductivity would be 7% higher without four-phonon scattering, and 4% lower in the relaxation-time approximation.", "Our own correction for the longest sound waves, which phono3py's mesh samples poorly, gives 7% of the conductivity.", "By the fitted force constants, the lowest optical mode at Γ is 109 cm⁻¹, moving the atoms mostly perpendicular to c, with 72% of its kinetic energy on Hf and 26% on Cl; and the lowest mode of the waves that double the cell, at q = (0, 0, 3/2), is 14 cm⁻¹, moving the atoms mostly perpendicular to c, with 80% of its kinetic energy on Hf and 14% on Cl. Under 40 cm⁻¹ the fit can be off by tens of cm⁻¹, and can hide a weak instability. A mode can be low because its atoms are heavy, so these shares needn't show which atom is held most loosely.", "A separate calculation of its harmonic spectrum, by frozen waves, found no imaginary mode at its own wavevectors."]}, "run_times": {"this_property": ["Drawing of randomly displaced supercells: 1 s on 4 vCPUs (Intel Xeon).", "r²SCAN+rVV10 single point, 128 runs: from 8 s (18 atoms, 2×2×2 k-mesh) to 28 s (30 atoms, 12 k-points) on 4 vCPUs (AMD EPYC), summing to 33 min.", "r²SCAN DFPT permittivity and Born charges with their ground state (6 atoms, 169 k-points, further k-points of its own for the field's response): 24 s on 4 vCPUs (AMD EPYC).", "phono3py and FourPhonon, phonon Boltzmann transport with three-phonon scattering and randomly sampled four-phonon processes, after a fit of force constants to given forces (6 atoms, 2,025 three-phonon q-points): 3.2 min on 16 vCPUs (AMD EPYC).", "Together these used 3.1 vCPU-hours."]}}